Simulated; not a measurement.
{"formula": "Y4Ga2O9", "space_group": "P2_1/c", "property": "point defect", "of": {"defect": "Zr on Y's site", "site": ["Y", "4e", 0.2741, 0.1001, 0.7995]}, "method": {"name": "HSE06 supercell at one k-point, with the atoms held where r²SCAN left them after a search in PBEsol, and corrected for its size", "program": "VASP 6.6.1, with our DFT code for the band gap and the permittivities, and pydefect 0.10.1 for the correction"}, "notes": ["VASP then ran HSE06 on four of the defect's structures and on the perfect cell, with the atoms held. Those are the states that were stable in r²SCAN or might become so, with any other spin that lay lowest in PBEsol but that neither of the two could hold, and the hybrid hasn't tested any other charge. The valence-band top is the perfect cell's highest level, moved by r²SCAN's step from its k-point to the true top, and the gap of 5.3 eV is HSE06's by our DFT code.", "Where Zr has a partly filled d or f shell, its levels are less sure, since its structures and spins come from semilocal functionals, and a hybrid too can misplace such a shell.", "Only the nearest neighbours are listed, so longer bonds may be left out.", "The remaining notes are on the crystal's structure and ground state.", "The gap in r²SCAN is typically 20 to 30% too narrow, by our tests."], "caution": "Some of these results are doubtful; see the notes after them.", "structure": {"cell": {"a": 7.359, "b": 10.535, "c": 11.307, "beta": 107.87}, "sites": [["Y", "4e", 0.0841, 0.115, 0.4095], ["Y", "4e", 0.236, 0.6183, 0.7201], ["Y", "4e", 0.2741, 0.1001, 0.7995], ["Y", "4e", 0.4079, 0.6309, 0.058], ["Ga", "4e", 0.0851, 0.6729, 0.3914], ["Ga", "4e", 0.4463, 0.1678, 0.1209], ["O", "4e", 0.0251, 0.5149, 0.3266], ["O", "4e", 0.0351, 0.2345, 0.7478], ["O", "4e", 0.1179, 0.7393, 0.5455], ["O", "4e", 0.1882, 0.0058, 0.6052], ["O", "4e", 0.3136, 0.2356, 0.9719], ["O", "4e", 0.3213, 0.7315, 0.387], ["O", "4e", 0.3342, 0.0009, 0.3915], ["O", "4e", 0.4333, -0.0018, 0.141], ["O", "4e", 0.4783, 0.2467, 0.7688]], "relaxed_in": "r²SCAN", "starting_structure": "a calculated one from the Materials Project"}, "values": {"host_band_gap_eV": 5.34, "stable_charges": null, "transition_levels": [{"charges": "+1/-1", "above_valence_band_eV": null, "below_conduction_band_eV": null}]}, "ground_state": {"method": "r²SCAN", "program": "our DFT code", "energy_above_hull_meV_per_atom": 29, "magnetic_order": "none"}, "notes_on_the_results": {"notes": ["Charges from +1 to −1 were calculated, in a supercell of 120 atoms whose images lie 11.4 Å apart. There, at one mean-value k-point, away from Γ, VASP relaxed 13 defect structures with PBEsol, and then, with r²SCAN, the best at each charge that the defect held. A relaxation stops, often at its first step in the second functional, once it is predicted to gain under 4 meV more in the first or 8 meV in the second, and that gain is counted. One that runs out of steps may have up to 50 meV left. The size correction (after Kumagai and Oba) uses a static permittivity of 12.8 to 14.7 by axis. Of three sites it is on the one that is lowest at a charge of +1, by 0.24 and 0.28 eV in PBEsol. Its other charges were started only there, and on another site its levels may differ. Of the four sites that Y has, only three were calculated.", "The study in r²SCAN has these doubts. At a charge of −1, but for the move of the conduction-band bottom to HSE06's, electrons are bound hardly more deeply than in the perfect crystal, if at all, and may lie on the host. So that charge isn't counted. Whether a charge more negative than +1 is stable isn't known, since that turns on an energy that this method can't give. The hybrid ran only on its structures, so a level beside a charge of −1 isn't settled here either.", "As the Fermi level rises through the gap, the defect's charge seems to go from +1 to −1. (+1/−1) isn't settled: at a charge of 0, the study in r²SCAN, with self-interaction taken out, traps its electron, and the hybrid binds it less than that study does, and by under 0.6 eV if at all, on a structure from that study. Whatever that state's energy, the charges +1 and −1 cross 4.43 eV above the valence-band top and 0.91 eV below the conduction-band bottom, so the donor level is at least that deep. The charge of −1 may not be stable at all, since the state at a charge of 0 may lie lower.", "Counting from the valence-band top, the study from r²SCAN's energies, in the same gap, has (+1/−1) at 4.29 eV. Not all of that study's levels are settled.", "At a charge of +1, it has 6 O at 2.04 to 2.24 Å, where Y had 6 O at 2.19 to 2.36 Å. At a charge of −1, it has 6 O at 2.05 to 2.25 Å, where Y had 6 O at 2.19 to 2.36 Å, and 2 Ga atoms have moved 0.6 to 0.7 Å off their sites.", "These further numbers aren't settled. A state at a charge of 0 isn't counted, since a carrier is bound less than in r²SCAN with its self-interaction taken out. If it is counted, then by HSE06's own states, at +1, 0 and −1, the metastable (+1/0) lies 0.44 eV below the conduction-band bottom.", "HSE06 often makes so wide a gap too narrow, by a few tenths of an eV or, in the widest, by over 2 eV, so levels may lie further from one edge or both than is given, and one just inside the true gap may be missed."], "on_the_method": {"known_error": "Twenty donors' levels were 0.13 eV from measured ones on average, but the eight deeper than 0.1 eV were 0.3 off and the worst 1.2."}}, "run_times": {"this_property": ["Our DFT code, r²SCAN single point (60 atoms, 12 k-points): 13 s on 16 vCPUs (Intel Xeon).", "Our DFT code, HSE06 single point with band energies (60 atoms, 6 k-points, bands at 1 k-point): 2.7 min on 32 vCPUs (Intel Xeon).", "Our DFT code, r²SCAN single point with band energies (60 atoms, 24 k-points, bands at 4 k-points): 22 s on 16 vCPUs (Intel Xeon).", "Our DFT code, r²SCAN DFPT Γ-point phonons, permittivity and Born charges with their ground state (60 atoms, 12 k-points, further k-points of its own for the field's response): 8.4 min on 16 vCPUs (Intel Xeon).", "pydefect, finite-size charge corrections, 22 runs: 2 to 6 s each on 4 vCPUs, summing to 68 s.", "Its runs, timed or not, include those on the perfect crystal, and the semilocal search for the defect's structures."]}}